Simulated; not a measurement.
{"formula": "La3Mg7Pd4", "space_group": "C2/m", "property": "relaxed structure and formation energy", "method": {"name": "r²SCAN", "program": "dft", "known_error": "On alloys and other crystals with few anions or none in our tests, it missed measured formation enthalpies by 0.05 eV per atom and volumes by 1.5% on average. Its competing phases and elements may have used any of our builds. Put on one zero, their energies agreed within 0.13 meV per atom in nine of ten, but about one magnetic run in fifty ended in another state."}, "notes": ["A learned potential took the relaxation's first steps, and DFT finished it. No distortion of lower symmetry was looked for, except any that an order of spins or orbitals brings, so the crystal may be unstable against one.", "The hull is built from a list of measured and predicted phases of these elements, in the same method. Most of those were relaxed by a learned potential and then loosely by DFT, which in a few left the potential's cell as it was.", "In our tests the cohesive energies of 22 transition metals missed by 0.4 eV per atom on average, and a compound carries its elements' errors in proportion.", "The states at the Fermi level are averaged over about 0.1 eV.", "A label such as La1 counts that element's sites, in the structure's order.", "The formation energy is relative to double hcp La, hcp Mg and fcc Pd (ferromagnetic in r²SCAN, unlike the real metal; the moments lower that metal by about 10 meV per Pd atom).", "Our list of phases has no other structure of this formula, so none was compared."], "structure": {"cell": {"a": 16.479, "b": 4.353, "c": 10.591, "beta": 123.11}, "sites": [["La", "2a", 0, 0, 0], ["La", "4i", 0.3027, 0, 0.287], ["Mg", "2c", 0, 0, 0.5], ["Mg", "4i", 0.1672, 0, 0.4317], ["Mg", "4i", 0.3214, 0, 0.9893], ["Mg", "4i", 0.4866, 0, 0.7023], ["Pd", "4i", 0.11, 0, 0.8227], ["Pd", "4i", 0.3369, 0, 0.737]], "relaxed_in": "r²SCAN", "before_relaxation": {"source": "a calculated one from the Alexandria database", "space_group": "C2/m", "cell": {"a": 16.437, "b": 4.437, "c": 10.511, "beta": 123.28}, "sites": [["La", "2a", 0, 0, 0], ["La", "4i", 0.3045, 0, 0.2887], ["Mg", "2c", 0, 0, 0.5], ["Mg", "4i", 0.1667, 0, 0.4309], ["Mg", "4i", 0.3212, 0, 0.9872], ["Mg", "4i", 0.4868, 0, 0.7019], ["Pd", "4i", 0.1097, 0, 0.8243], ["Pd", "4i", 0.3354, 0, 0.7351]]}}, "values": {"formation_energy_eV_per_atom": -0.527, "energy_above_hull_meV_per_atom": 39, "cohesive_energy_eV_per_atom": 3.4, "band_gap_eV": 0.0, "states_at_fermi_level_per_eV_per_atom": 0.6, "unenhanced_sommerfeld_coefficient_mJ_per_K2_per_mol_of_atoms": 1.41, "density_g_per_cm3": 5.28, "volume_Å3_per_atom": 22.73, "magnetic_order": "none", "dimensions_of_bonding": 3, "is_polar": false, "nearest_neighbours_Å": {"Mg–Pd": 2.69, "La–Pd": 3.07}, "neighbours": {"La1": "6 Pd (2 at 3.25 and 4 at 3.40 Å) and 10 Mg (4 at 3.61, 4 at 3.74 and 2 at 3.84 Å)", "La2": "4 Pd (2 at 3.07 and 2 at 3.16 Å) and 10 Mg at 3.31 to 3.74 Å", "Mg1": "2 Pd at 2.86 Å, 6 Mg (4 at 3.15 and 2 at 3.21 Å) and 4 La at 3.52 Å [distorted cuboctahedron]", "Mg2": "3 Pd (2 at 2.79 and 1 at 2.90 Å), 5 Mg (2 at 3.04, 2 at 3.16 and 1 at 3.21 Å) and 4 La (1 at 3.33, 2 at 3.50 and 1 at 3.84 Å) [1 more Pd at 3.83 Å]", "Mg3": "4 Pd (2 at 2.74, 1 at 2.82 and 1 at 2.92 Å), 3 Mg (1 at 3.06 and 2 at 3.30 Å) and 5 La (2 at 3.31, 1 at 3.33 and 2 at 3.61 Å)", "Mg4": "3 Pd (1 at 2.69 and 2 at 2.77 Å), 5 Mg (2 at 3.04, 1 at 3.06 and 2 at 3.15 Å) and 4 La (1 at 3.41 and 3 at 3.74 Å)", "Pd1": "6 Mg at 2.74 to 2.92 Å and 3 La (2 at 3.16 and 1 at 3.25 Å)", "Pd2": "5 Mg at 2.69 to 2.90 Å and 4 La (2 at 3.07 and 2 at 3.40 Å)"}, "lowest_mixture_of_other_formulas": [{"formula": "LaMg2Pd", "space_group": "Cmcm", "share_of_atoms": 0.857, "formation_energy_eV_per_atom": -0.54, "structure_is_from": "the Materials Project"}, {"formula": "MgPd", "space_group": "Pm-3m", "share_of_atoms": 0.143, "formation_energy_eV_per_atom": -0.717, "structure_is_from": "the Materials Project"}], "energy_above_that_mixture_meV_per_atom": 39}, "notes_on_the_results": {"notes": ["The relaxed crystal is itself among the listed phases, one from Alexandria.", "No lower state came from starting with parallel or opposed spins."]}, "run_times": {"relaxation_and_ground_state": ["The learned potential PET-MAD, first guess at the structure, which DFT may not use (14 atoms): 11 s on 4 vCPUs (Intel Xeon).", "r²SCAN single point, 4 runs (14 atoms): from 10 s (120 k-points, light settings) to 27 s (36 k-points, spin-polarised) on 4 vCPUs (AMD EPYC), summing to 59 s.", "r²SCAN single point, 11 runs: from 9 s (14 atoms, 144 k-points, light settings) to 50 s (28 atoms, 72 k-points, spin-polarised, light settings) on 16 vCPUs (AMD EPYC), summing to 4.0 min.", "r²SCAN relaxation (14 atoms, 135 k-points, 5 steps): 17 s on 16 vCPUs (AMD EPYC).", "r²SCAN single point with band energies (14 atoms, 144 k-points, bands at 218 k-points): 27 s on 16 vCPUs (AMD EPYC).", "Together these used 80 vCPU-minutes."]}}